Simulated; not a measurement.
{"material": "amorphous In₂Si₂O₇ on GaSb", "family": "amorphous insulators on silicon, germanium and other cubic channels", "design": {"channel": "GaSb", "host": "Si", "guest": "In", "share": 0.5, "nitrogen": 0}, "what": "one periodic stack of amorphous In₂Si₂O₇ and GaSb(001), with two interfaces", "formula": "Ga48In32O124Sb40Si32", "method": "A stack is periodic, with two abrupt interfaces on GaSb(001), and has no native oxide, interlayer, hydrogen or fixed charge. Both of the channel's faces end in Ga. The insulator has just enough extra anions to take the electrons of the faces' cut bonds. The insulator was melted and quenched between the faces by the learned potential PET-MAD, with every mass set to 25 u, under restraints that keep the channel whole, its back bonds free of anions, the anions apart and the film unpolarised. Then r²SCAN relaxed it for up to about eight steps at one k-point, with the channel's inner planes held, and lined up the two sides by the potentials at their atoms. The insulator's edges are medians over 6 cells of the glass alone, which PET-MAD quenched and r²SCAN relaxed. They are from PBE0 with 1/ε∞ of exact exchange, in one snapshot of PET-MAD's zero-point and 300 K vibrations. The channel's edges are HSE06's at r²SCAN's lattice, with the valence edge raised as spin–orbit coupling raises r²SCAN's. The code is our DFT code, but for the channel's lattice and spin–orbit shift and the glass's ε∞, which are VASP's.", "check_against_measurements": {"summary": "This method failed its check, against internal photoemission from one group on 12 channels and photoemission from seven groups on silicon. Between channels, a change in the insulator's conduction edge over the channel's valence edge was 0.68 eV off (root mean square), where 0.5 was allowed and predicting no change gives 0.70. A change of insulator was 0.69 eV off for electrons, against 0.64, and 0.87 for holes, against 0.92. Without silica, both were about twice as far off as predicting no change. Against internal photoemission, the conduction edges of insulators other than silica lay 0.5 eV too low on silicon, on average, and 0.5 eV too high on germanium. Barriers for holes were 0.7 eV too high on average, and Al₂O₃'s and HfO₂'s on silicon 0.9 to 2.3 eV too high. Nine of the alloy channels weren't compared, SiGe among them. The channel's gap, which the barrier for electrons subtracts, is unchecked, as are the density, the permittivity and the bonds.", "properties": {}}, "caveats": ["The potential feels no long-range field, and it sets where the ions near the interface end up, and so the interface's dipole. Melting eight pairs again in r²SCAN moved their mean barriers by up to 0.7 eV, and the standard errors leave that out.", "A stack has a gap if r²SCAN gives it over 0.3 eV at its one k-point. The others are averaged in, and the mean is unsound if they are the majority.", "By our own rule, a cell is partly crystallised if its cations' strongest Bragg peak is over half a perfect crystal's. Glassy ones have 0.15 to 0.4 of it, and some lie between.", "The hybrid's gaps of these glasses can miss those of real films by about 2 eV either way. Silica's is 9.9 eV against a measured 8.9 (Afanas'ev and Stesmans, 2000)."], "this_stack": {"electron_barrier_ev": null, "hole_barrier_ev": null, "r2scan_gap_at_one_k_point_ev": 0.006}, "mean_of_all_stacks": {"electron_barrier_ev": null, "hole_barrier_ev": null, "percent_with_a_gap": 0.0}, "partly_crystallised": false, "strongest_bragg_peak_of_the_cations": 0.146, "mean_atom_of_the_channel_faces": {"bonds_to_insulator_anions": 2.0, "bonds_to_insulator_cations": 0.0, "bonds_along_the_face": 0.0, "share_with_under_four_bonds": 0.0}, "largest_force_left_ev_angstrom": 0.18, "quench_ps": 13.8, "structure_from_learned_potential": {"lattice_angstrom": [[12.272, 0.0, 0.0], [0.0, 12.272, 0.0], [0.0, 0.0, 34.194]], "sites_fractional": [["Ga", 0.9644, 0.973, 0.4481], ["Ga", 0.2852, 0.2581, 0.462], ["Ga", 0.9694, 0.433, 0.4542], ["Ga", 0.2669, 0.7852, 0.4542], ["Ga", 0.4794, 0.9725, 0.4476], ["Ga", 0.7612, 0.2643, 0.4381], ["Ga", 0.4809, 0.4868, 0.4478], ["Ga", 0.7844, 0.7648, 0.4484], ["Sb", 0.1332, 0.3622, 0.4087], ["Sb", 0.3733, 0.1237, 0.4065], ["Sb", 0.1251, 0.88, 0.4061], ["Sb", 0.3673, 0.6329, 0.4077], ["Sb", 0.6221, 0.3872, 0.4002], ["Sb", 0.8771, 0.1199, 0.3997], ["Sb", 0.6295, 0.8686, 0.405], ["Sb", 0.8897, 0.6137, 0.4072], ["Ga", 0.0063, 0.2503, 0.3598], ["Ga", 0.2483, 0.0028, 0.36], ["Ga", 0.0029, 0.7465, 0.3613], ["Ga", 0.2445, 0.4991, 0.3621], ["Ga", 0.4997, 0.2499, 0.3601], ["Ga", 0.7459, 0.9977, 0.3587], ["Ga", 0.5002, 0.7481, 0.3607], ["Ga", 0.7558, 0.5092, 0.3594], ["Sb", 0.125, 0.125, 0.314], ["Sb", 0.375, 0.375, 0.314], ["Sb", 0.125, 0.625, 0.314], ["Sb", 0.375, 0.875, 0.314], ["Sb", 0.625, 0.125, 0.314], ["Sb", 0.875, 0.375, 0.314], ["Sb", 0.625, 0.625, 0.314], ["Sb", 0.875, 0.875, 0.314], ["Ga", 0.0, 0.0, 0.2692], ["Ga", 0.25, 0.25, 0.2692], ["Ga", 0.0, 0.5, 0.2692], ["Ga", 0.25, 0.75, 0.2692], ["Ga", 0.5, 0.0, 0.2692], ["Ga", 0.75, 0.25, 0.2692], ["Ga", 0.5, 0.5, 0.2692], ["Ga", 0.75, 0.75, 0.2692], ["Sb", 0.125, 0.375, 0.2243], ["Sb", 0.375, 0.125, 0.2243], ["Sb", 0.125, 0.875, 0.2243], ["Sb", 0.375, 0.625, 0.2243], ["Sb", 0.625, 0.375, 0.2243], ["Sb", 0.875, 0.125, 0.2243], ["Sb", 0.625, 0.875, 0.2243], ["Sb", 0.875, 0.625, 0.2243], ["Ga", 0.0, 0.25, 0.1794], ["Ga", 0.25, 0.0, 0.1794], ["Ga", 0.0, 0.75, 0.1794], ["Ga", 0.25, 0.5, 0.1794], ["Ga", 0.5, 0.25, 0.1794], ["Ga", 0.75, 0.0, 0.1794], ["Ga", 0.5, 0.75, 0.1794], ["Ga", 0.75, 0.5, 0.1794], ["Sb", 0.125, 0.125, 0.1346], ["Sb", 0.375, 0.375, 0.1346], ["Sb", 0.125, 0.625, 0.1346], ["Sb", 0.375, 0.875, 0.1346], ["Sb", 0.625, 0.125, 0.1346], ["Sb", 0.875, 0.375, 0.1346], ["Sb", 0.625, 0.625, 0.1346], ["Sb", 0.875, 0.875, 0.1346], ["Ga", 0.9964, 0.0045, 0.0905], ["Ga", 0.25, 0.244, 0.0885], ["Ga", 0.0011, 0.5034, 0.0863], ["Ga", 0.2579, 0.7404, 0.089], ["Ga", 0.5016, 0.9974, 0.0896], ["Ga", 0.7504, 0.2525, 0.0896], ["Ga", 0.5082, 0.4993, 0.0892], ["Ga", 0.7504, 0.7475, 0.0847], ["Sb", 0.1279, 0.3676, 0.043], ["Sb", 0.3813, 0.121, 0.0452], ["Sb", 0.1396, 0.8882, 0.0517], ["Sb", 0.3875, 0.6197, 0.0433], ["Sb", 0.6369, 0.3829, 0.0433], ["Sb", 0.8645, 0.1216, 0.0447], ["Sb", 0.6153, 0.8818, 0.0374], ["Sb", 0.8926, 0.6423, 0.0379], ["Ga", 0.976, 0.2596, 0.001], ["Ga", 0.2775, 0.9733, 0.9996], ["Ga", 0.0043, 0.8334, 0.999], ["Ga", 0.3023, 0.4496, 0.0034], ["Ga", 0.4991, 0.2589, 0.0025], ["Ga", 0.6977, 0.0562, 0.9978], ["Ga", 0.4604, 0.7784, 0.9924], ["Ga", 0.7956, 0.4802, 0.9979], ["In", 0.9483, 0.675, 0.834], ["O", 0.4799, 0.8292, 0.7081], ["O", 0.5447, 0.521, 0.4976], ["O", 0.0181, 0.1635, 0.5542], ["O", 0.2278, 0.5494, 0.974], ["O", 0.0713, 0.0612, 0.7189], ["O", 0.0049, 0.1979, 0.952], ["O", 0.9638, 0.6097, 0.6822], ["Si", 0.1302, 0.2441, 0.8162], ["In", 0.6586, 0.5931, 0.8479], ["Si", 0.6326, 0.6161, 0.5118], ["O", 0.8076, 0.2073, 0.5596], ["O", 0.5894, 0.2282, 0.6851], ["O", 0.7548, 0.0384, 0.9482], ["O", 0.1479, 0.6054, 0.7123], ["Si", 0.2814, 0.3123, 0.7553], ["O", 0.2491, 0.6299, 0.7774], ["O", 0.1769, 0.4056, 0.9206], ["O", 0.6476, 0.9924, 0.7617], ["O", 0.5455, 0.2536, 0.7572], ["O", 0.0427, 0.5378, 0.8507], ["O", 0.8753, 0.2379, 0.6393], ["In", 0.9401, 0.2908, 0.586], ["In", 0.9848, 0.2044, 0.6877], ["O", 0.0312, 0.4746, 0.5034], ["O", 0.8203, 0.1549, 0.7072], ["O", 0.5972, 0.1626, 0.9763], ["O", 0.1482, 0.8209, 0.5708], ["O", 0.3596, 0.5567, 0.7169], ["O", 0.4617, 0.328, 0.5834], ["O", 0.4055, 0.5069, 0.6434], ["In", 0.8297, 0.3456, 0.9201], ["O", 0.3676, 0.1988, 0.5072], ["O", 0.8068, 0.0256, 0.8242], ["O", 0.3327, 0.7208, 0.5564], ["In", 0.0949, 0.8904, 0.8542], ["O", 0.8279, 0.1844, 0.8957], ["O", 0.7218, 0.3479, 0.7292], ["O", 0.774, 0.5778, 0.7219], ["In", 0.5103, 0.0304, 0.6131], ["Si", 0.5883, 0.7586, 0.5778], ["O", 0.8779, 0.4536, 0.5713], ["In", 0.7234, 0.1702, 0.6527], ["O", 0.3387, 0.711, 0.8565], ["O", 0.5254, 0.8774, 0.5815], ["In", 0.6582, 0.1468, 0.9158], ["O", 0.9436, 0.9588, 0.9839], ["In", 0.4161, 0.8723, 0.5341], ["O", 0.5648, 0.0179, 0.8958], ["Si", 0.0954, 0.1425, 0.5159], ["Si", 0.9933, 0.4187, 0.8426], ["Si", 0.1628, 0.5301, 0.934], ["Si", 0.2459, 0.0317, 0.909], ["O", 0.306, 0.466, 0.8468], ["O", 0.8544, 0.3477, 0.4668], ["Si", 0.7365, 0.6685, 0.7548], ["O", 0.2817, 0.2077, 0.5758], ["In", 0.2241, 0.8025, 0.7752], ["In", 0.783, 0.9023, 0.6634], ["O", 0.7373, 0.0427, 0.5111], ["O", 0.1342, 0.648, 0.6347], ["O", 0.2146, 0.6255, 0.9052], ["O", 0.1872, 0.9536, 0.8023], ["Si", 0.6348, 0.11, 0.4961], ["O", 0.6058, 0.2178, 0.5265], ["O", 0.1402, 0.6061, 0.5529], ["O", 0.4924, 0.044, 0.8204], ["Si", 0.2464, 0.5512, 0.7398], ["O", 0.3538, 0.0671, 0.8832], ["In", 0.4298, 0.1528, 0.6949], ["O", 0.6414, 0.321, 0.9094], ["O", 0.4192, 0.9922, 0.6673], ["O", 0.9255, 0.3199, 0.7361], ["O", 0.9671, 0.5902, 0.7785], ["O", 0.3848, 0.3803, 0.4693], ["Si", 0.1488, 0.3505, 0.6327], ["O", 0.084, 0.3666, 0.8134], ["O", 0.7143, 0.7844, 0.5851], ["O", 0.5383, 0.625, 0.6858], ["O", 0.8691, 0.3543, 0.98], ["O", 0.3229, 0.8382, 0.9796], ["Si", 0.8442, 0.9244, 0.854], ["O", 0.6849, 0.7679, 0.679], ["O", 0.0652, 0.8439, 0.7374], ["In", 0.8069, 0.9311, 0.7694], ["O", 0.6302, 0.1606, 0.5998], ["O", 0.1934, 0.7495, 0.4982], ["O", 0.7489, 0.8724, 0.8787], ["O", 0.7399, 0.5273, 0.6243], ["O", 0.2153, 0.426, 0.749], ["In", 0.1602, 0.8125, 0.6299], ["O", 0.5583, 0.7269, 0.8407], ["In", 0.3944, 0.581, 0.5906], ["In", 0.486, 0.9404, 0.7661], ["O", 0.203, 0.0669, 0.5245], ["Si", 0.5909, 0.319, 0.7205], ["Si", 0.3139, 0.1224, 0.5417], ["O", 0.873, 0.9331, 0.5814], ["O", 0.8924, 0.8407, 0.8197], ["O", 0.3824, 0.873, 0.4746], ["In", 0.21, 0.5995, 0.8419], ["In", 0.222, 0.0504, 0.7541], ["Si", 0.0902, 0.5762, 0.6693], ["Si", 0.0263, 0.9387, 0.7057], ["Si", 0.7478, 0.4801, 0.5811], ["O", 0.6162, 0.7218, 0.7493], ["O", 0.2636, 0.0508, 0.9547], ["O", 0.2196, 0.9024, 0.8974], ["O", 0.4781, 0.7697, 0.937], ["In", 0.1726, 0.4341, 0.5359], ["O", 0.4029, 0.8137, 0.7922], ["O", 0.011, 0.7495, 0.8851], ["O", 0.0065, 0.0637, 0.4919], ["Si", 0.8455, 0.8055, 0.5861], ["O", 0.7776, 0.5042, 0.9409], ["Si", 0.4632, 0.0144, 0.8654], ["O", 0.8761, 0.3934, 0.8206], ["O", 0.9756, 0.3465, 0.8828], ["O", 0.6515, 0.1714, 0.4551], ["Si", 0.3399, 0.3445, 0.8393], ["O", 0.2325, 0.2576, 0.848], ["In", 0.6167, 0.1435, 0.7944], ["O", 0.3318, 0.4737, 0.5466], ["In", 0.923, 0.0509, 0.935], ["In", 0.3067, 0.764, 0.9206], ["In", 0.857, 0.4675, 0.7652], ["O", 0.9496, 0.9691, 0.8793], ["O", 0.3918, 0.0691, 0.7466], ["O", 0.524, 0.4237, 0.7058], ["O", 0.1877, 0.219, 0.7726], ["O", 0.398, 0.3532, 0.9829], ["O", 0.2791, 0.3468, 0.6296], ["O", 0.39, 0.0276, 0.5608], ["O", 0.4179, 0.1745, 0.6339], ["O", 0.7461, 0.601, 0.7949], ["O", 0.6432, 0.2196, 0.8469], ["O", 0.7043, 0.5615, 0.547], ["O", 0.5353, 0.6643, 0.603], ["O", 0.3617, 0.3238, 0.7923], ["O", 0.8768, 0.8679, 0.4681], ["O", 0.8249, 0.593, 0.8711], ["O", 0.1048, 0.4474, 0.6615], ["O", 0.0318, 0.1631, 0.825], ["Si", 0.7859, 0.6192, 0.9163], ["In", 0.8666, 0.1946, 0.836], ["In", 0.4499, 0.3548, 0.5252], ["O", 0.6637, 0.6646, 0.9087], ["In", 0.8793, 0.0533, 0.5398], ["O", 0.6806, 0.3664, 0.5775], ["O", 0.1485, 0.2569, 0.498], ["In", 0.9872, 0.6973, 0.735], ["O", 0.4475, 0.8809, 0.8653], ["Si", 0.0011, 0.6968, 0.9284], ["Si", 0.367, 0.8807, 0.6858], ["O", 0.8898, 0.9437, 0.7105], ["O", 0.1162, 0.7456, 0.8202], ["O", 0.7105, 0.6624, 0.4786], ["O", 0.6088, 0.44, 0.8435], ["O", 0.8689, 0.7002, 0.9387], ["O", 0.868, 0.7785, 0.6339], ["O", 0.0331, 0.5677, 0.9347], ["Si", 0.4359, 0.7741, 0.8361], ["Si", 0.4541, 0.5234, 0.6857], ["O", 0.1397, 0.0989, 0.8951], ["O", 0.6652, 0.0095, 0.651], ["O", 0.058, 0.9094, 0.6619], ["O", 0.5322, 0.0251, 0.4943], ["O", 0.9056, 0.7234, 0.5574], ["O", 0.3164, 0.808, 0.652], ["O", 0.4494, 0.3059, 0.8634], ["In", 0.9709, 0.5814, 0.5453], ["In", 0.7976, 0.6343, 0.6622], ["Si", 0.2005, 0.725, 0.5445], ["Si", 0.6796, 0.2383, 0.5659], ["Si", 0.5755, 0.7372, 0.7039], ["In", 0.6012, 0.8258, 0.8996], ["O", 0.0719, 0.7697, 0.9576], ["O", 0.3196, 0.2653, 0.7145], ["O", 0.095, 0.3742, 0.5885], ["O", 0.1024, 0.2372, 0.6491], ["O", 0.7845, 0.2009, 0.7816], ["In", 0.1147, 0.259, 0.9097], ["O", 0.5677, 0.7235, 0.5311], ["Si", 0.8116, 0.2511, 0.7394], ["O", 0.282, 0.8949, 0.7231], ["Si", 0.3648, 0.2685, 0.6067], ["Si", 0.5823, 0.3287, 0.8654], ["O", 0.825, 0.7671, 0.7489]]}, "structure_after_r2scan": {"lattice_angstrom": [[12.272, 0.0, 0.0], [0.0, 12.272, 0.0], [0.0, 0.0, 34.194]], "sites_fractional": [["Ga", 0.9476, 0.97, 0.4506], ["Ga", 0.304, 0.2603, 0.45], ["Ga", 0.9599, 0.4416, 0.4635], ["Ga", 0.254, 0.7766, 0.4517], ["Ga", 0.4711, 0.9638, 0.4419], ["Ga", 0.7628, 0.2579, 0.4429], ["Ga", 0.4891, 0.4875, 0.4456], ["Ga", 0.7772, 0.7578, 0.4487], ["Sb", 0.1287, 0.3673, 0.4146], ["Sb", 0.3796, 0.118, 0.3999], ["Sb", 0.1152, 0.8825, 0.4073], ["Sb", 0.3669, 0.6301, 0.4076], ["Sb", 0.6302, 0.3822, 0.4015], ["Sb", 0.8761, 0.1207, 0.4006], ["Sb", 0.629, 0.8641, 0.404], ["Sb", 0.8916, 0.612, 0.4088], ["Ga", 0.008, 0.2503, 0.3614], ["Ga", 0.2415, 0.9976, 0.359], ["Ga", 0.0017, 0.7459, 0.3614], ["Ga", 0.2431, 0.497, 0.3631], ["Ga", 0.5058, 0.2535, 0.3585], ["Ga", 0.7454, 0.998, 0.3589], ["Ga", 0.4982, 0.7458, 0.3599], ["Ga", 0.7581, 0.5091, 0.3598], ["Sb", 0.125, 0.125, 0.314], ["Sb", 0.375, 0.375, 0.314], ["Sb", 0.125, 0.625, 0.314], ["Sb", 0.375, 0.875, 0.314], ["Sb", 0.625, 0.125, 0.314], ["Sb", 0.875, 0.375, 0.314], ["Sb", 0.625, 0.625, 0.314], ["Sb", 0.875, 0.875, 0.314], ["Ga", 0.0, 0.0, 0.2692], ["Ga", 0.25, 0.25, 0.2692], ["Ga", 0.0, 0.5, 0.2692], ["Ga", 0.25, 0.75, 0.2692], ["Ga", 0.5, 0.0, 0.2692], ["Ga", 0.75, 0.25, 0.2692], ["Ga", 0.5, 0.5, 0.2692], ["Ga", 0.75, 0.75, 0.2692], ["Sb", 0.125, 0.375, 0.2243], ["Sb", 0.375, 0.125, 0.2243], ["Sb", 0.125, 0.875, 0.2243], ["Sb", 0.375, 0.625, 0.2243], ["Sb", 0.625, 0.375, 0.2243], ["Sb", 0.875, 0.125, 0.2243], ["Sb", 0.625, 0.875, 0.2243], ["Sb", 0.875, 0.625, 0.2243], ["Ga", 0.0, 0.25, 0.1794], ["Ga", 0.25, 0.0, 0.1794], ["Ga", 0.0, 0.75, 0.1794], ["Ga", 0.25, 0.5, 0.1794], ["Ga", 0.5, 0.25, 0.1794], ["Ga", 0.75, 0.0, 0.1794], ["Ga", 0.5, 0.75, 0.1794], ["Ga", 0.75, 0.5, 0.1794], ["Sb", 0.125, 0.125, 0.1346], ["Sb", 0.375, 0.375, 0.1346], ["Sb", 0.125, 0.625, 0.1346], ["Sb", 0.375, 0.875, 0.1346], ["Sb", 0.625, 0.125, 0.1346], ["Sb", 0.875, 0.375, 0.1346], ["Sb", 0.625, 0.625, 0.1346], ["Sb", 0.875, 0.875, 0.1346], ["Ga", 0.9948, 0.0052, 0.0911], ["Ga", 0.2485, 0.2442, 0.0891], ["Ga", 0.9995, 0.5044, 0.0864], ["Ga", 0.2562, 0.7417, 0.0896], ["Ga", 0.4998, 0.998, 0.0888], ["Ga", 0.749, 0.2542, 0.0896], ["Ga", 0.5054, 0.5028, 0.0893], ["Ga", 0.7468, 0.7496, 0.0849], ["Sb", 0.1265, 0.3679, 0.0431], ["Sb", 0.3757, 0.1202, 0.0447], ["Sb", 0.1327, 0.8846, 0.052], ["Sb", 0.3824, 0.6209, 0.0428], ["Sb", 0.6318, 0.3836, 0.0435], ["Sb", 0.8614, 0.1204, 0.0447], ["Sb", 0.6102, 0.8802, 0.0353], ["Sb", 0.8874, 0.6448, 0.0377], ["Ga", 0.9745, 0.259, 0.0026], ["Ga", 0.2665, 0.9725, 0.0009], ["Ga", 0.9975, 0.825, 0.9997], ["Ga", 0.2957, 0.4536, 0.0035], ["Ga", 0.492, 0.2618, 0.0034], ["Ga", 0.6949, 0.0555, 0.9982], ["Ga", 0.4497, 0.7787, 0.9911], ["Ga", 0.7855, 0.4843, 0.999], ["In", 0.9262, 0.6816, 0.835], ["O", 0.4354, 0.817, 0.7035], ["O", 0.535, 0.5185, 0.4976], ["O", 0.9881, 0.1372, 0.5634], ["O", 0.219, 0.5509, 0.9733], ["O", 0.0338, 0.0542, 0.7147], ["O", 0.981, 0.2097, 0.9483], ["O", 0.9199, 0.5925, 0.6863], ["Si", 0.0803, 0.2453, 0.8113], ["In", 0.6298, 0.5878, 0.8515], ["Si", 0.6237, 0.6139, 0.5108], ["O", 0.7828, 0.2033, 0.5566], ["O", 0.5447, 0.2072, 0.6838], ["O", 0.7472, 0.0464, 0.9472], ["O", 0.1199, 0.6129, 0.7041], ["Si", 0.2246, 0.3076, 0.7478], ["O", 0.2138, 0.6256, 0.7716], ["O", 0.168, 0.3976, 0.9236], ["O", 0.6065, 0.0069, 0.7598], ["O", 0.4973, 0.274, 0.7528], ["O", 0.0203, 0.5416, 0.8482], ["O", 0.8398, 0.2246, 0.6375], ["In", 0.9148, 0.2813, 0.5861], ["In", 0.9484, 0.192, 0.6847], ["O", 0.0212, 0.4885, 0.5111], ["O", 0.787, 0.1541, 0.7073], ["O", 0.5917, 0.1611, 0.9803], ["O", 0.1281, 0.825, 0.5666], ["O", 0.3258, 0.5446, 0.7124], ["O", 0.4333, 0.3277, 0.582], ["O", 0.3503, 0.5258, 0.6361], ["In", 0.855, 0.3434, 0.926], ["O", 0.3318, 0.2059, 0.5023], ["O", 0.7799, 0.0297, 0.8233], ["O", 0.3228, 0.7404, 0.548], ["In", 0.0719, 0.893, 0.8532], ["O", 0.7898, 0.2144, 0.8948], ["O", 0.6751, 0.344, 0.7172], ["O", 0.7351, 0.5812, 0.7238], ["In", 0.4808, 0.028, 0.6101], ["Si", 0.5625, 0.7536, 0.5747], ["O", 0.8597, 0.4486, 0.5774], ["In", 0.687, 0.1618, 0.6526], ["O", 0.3211, 0.7071, 0.8561], ["O", 0.505, 0.8764, 0.5779], ["In", 0.635, 0.1529, 0.9189], ["O", 0.9405, 0.9514, 0.9826], ["In", 0.4096, 0.8872, 0.5271], ["O", 0.5476, 0.0209, 0.8941], ["Si", 0.0555, 0.1349, 0.5217], ["Si", 0.9689, 0.4232, 0.841], ["Si", 0.1526, 0.5246, 0.9339], ["Si", 0.225, 0.0253, 0.91], ["O", 0.2681, 0.4588, 0.8421], ["O", 0.8481, 0.349, 0.4718], ["Si", 0.6878, 0.6674, 0.7568], ["O", 0.2508, 0.215, 0.5707], ["In", 0.1899, 0.7992, 0.7717], ["In", 0.7434, 0.8931, 0.659], ["O", 0.6903, 0.0226, 0.5265], ["O", 0.0507, 0.6406, 0.6278], ["O", 0.2001, 0.6186, 0.9039], ["O", 0.1545, 0.9529, 0.7992], ["Si", 0.6156, 0.0976, 0.4992], ["O", 0.5778, 0.2118, 0.5253], ["O", 0.1592, 0.6123, 0.5596], ["O", 0.4586, 0.0515, 0.8202], ["Si", 0.2087, 0.5501, 0.7329], ["O", 0.3333, 0.0659, 0.886], ["In", 0.383, 0.1415, 0.6903], ["O", 0.5541, 0.2968, 0.9102], ["O", 0.3742, 0.9818, 0.6628], ["O", 0.8779, 0.3336, 0.735], ["O", 0.9294, 0.6019, 0.779], ["O", 0.4079, 0.3672, 0.463], ["Si", 0.119, 0.3497, 0.6315], ["O", 0.0468, 0.3719, 0.8072], ["O", 0.6872, 0.7694, 0.5883], ["O", 0.5038, 0.614, 0.6818], ["O", 0.872, 0.3637, 0.9859], ["O", 0.3108, 0.8367, 0.9802], ["Si", 0.8235, 0.9296, 0.8524], ["O", 0.6442, 0.7628, 0.6787], ["O", 0.0271, 0.8386, 0.7343], ["In", 0.7664, 0.9465, 0.7666], ["O", 0.6025, 0.164, 0.5988], ["O", 0.1703, 0.7433, 0.4942], ["O", 0.7303, 0.8702, 0.8766], ["O", 0.7024, 0.5143, 0.6243], ["O", 0.1678, 0.425, 0.7394], ["In", 0.1162, 0.8016, 0.6248], ["O", 0.538, 0.7297, 0.841], ["In", 0.3529, 0.5849, 0.58], ["In", 0.4508, 0.9448, 0.7666], ["O", 0.1713, 0.0676, 0.5229], ["Si", 0.5445, 0.3159, 0.7121], ["Si", 0.283, 0.1268, 0.5369], ["O", 0.844, 0.9146, 0.5872], ["O", 0.882, 0.847, 0.8203], ["O", 0.3686, 0.8707, 0.4687], ["In", 0.1886, 0.6024, 0.8401], ["In", 0.1838, 0.0491, 0.7505], ["Si", 0.0422, 0.5716, 0.6678], ["Si", 0.9885, 0.9314, 0.7019], ["Si", 0.7277, 0.4763, 0.5804], ["O", 0.5661, 0.712, 0.7475], ["O", 0.2372, 0.0454, 0.9559], ["O", 0.1995, 0.8975, 0.8968], ["O", 0.4609, 0.7694, 0.9356], ["In", 0.1535, 0.3972, 0.5316], ["O", 0.3744, 0.8137, 0.7919], ["O", 0.9972, 0.7475, 0.8862], ["O", 0.9681, 0.0566, 0.4972], ["Si", 0.8201, 0.7845, 0.5899], ["O", 0.7684, 0.4962, 0.9403], ["Si", 0.4416, 0.017, 0.8657], ["O", 0.845, 0.4003, 0.8238], ["O", 0.9727, 0.3511, 0.8812], ["O", 0.6694, 0.1482, 0.4609], ["Si", 0.2965, 0.338, 0.8312], ["O", 0.1874, 0.2537, 0.8421], ["In", 0.5648, 0.1623, 0.7902], ["O", 0.3079, 0.4614, 0.5377], ["In", 0.9147, 0.047, 0.9357], ["In", 0.2861, 0.7594, 0.9217], ["In", 0.8252, 0.4734, 0.7677], ["O", 0.9273, 0.9734, 0.8791], ["O", 0.3549, 0.0684, 0.7448], ["O", 0.4757, 0.4086, 0.6896], ["O", 0.132, 0.217, 0.7673], ["O", 0.39, 0.355, 0.9839], ["O", 0.2497, 0.3396, 0.6294], ["O", 0.3666, 0.037, 0.5556], ["O", 0.3818, 0.167, 0.6293], ["O", 0.6984, 0.5911, 0.795], ["O", 0.6136, 0.2348, 0.8415], ["O", 0.6922, 0.5625, 0.547], ["O", 0.4989, 0.6581, 0.596], ["O", 0.3067, 0.3212, 0.784], ["O", 0.8549, 0.8695, 0.4706], ["O", 0.8028, 0.5945, 0.8701], ["O", 0.0736, 0.4463, 0.6598], ["O", 0.9795, 0.1724, 0.8234], ["Si", 0.7706, 0.614, 0.9165], ["In", 0.8094, 0.2102, 0.8342], ["In", 0.4385, 0.3532, 0.5228], ["O", 0.6484, 0.6625, 0.9113], ["In", 0.8465, 0.0358, 0.5447], ["O", 0.6573, 0.3656, 0.5718], ["O", 0.0828, 0.2571, 0.5073], ["In", 0.9275, 0.7054, 0.7335], ["O", 0.426, 0.8836, 0.8641], ["Si", 0.9891, 0.6898, 0.9287], ["Si", 0.324, 0.8706, 0.6823], ["O", 0.8521, 0.9349, 0.7064], ["O", 0.0988, 0.746, 0.8206], ["O", 0.6995, 0.6533, 0.476], ["O", 0.5551, 0.4456, 0.851], ["O", 0.857, 0.6918, 0.9389], ["O", 0.8345, 0.76, 0.6381], ["O", 0.0214, 0.5597, 0.9342], ["Si", 0.4142, 0.7757, 0.8356], ["Si", 0.4106, 0.5206, 0.6769], ["O", 0.1187, 0.0923, 0.8952], ["O", 0.6251, 0.0026, 0.6486], ["O", 0.0228, 0.9025, 0.6583], ["O", 0.5086, 0.0206, 0.4907], ["O", 0.888, 0.702, 0.564], ["O", 0.2671, 0.7937, 0.6508], ["O", 0.4062, 0.2906, 0.851], ["In", 0.9899, 0.571, 0.5664], ["In", 0.7517, 0.6217, 0.6634], ["Si", 0.1895, 0.7331, 0.5406], ["Si", 0.6557, 0.2356, 0.5639], ["Si", 0.5326, 0.7279, 0.7013], ["In", 0.5836, 0.8251, 0.8984], ["O", 0.0635, 0.759, 0.9581], ["O", 0.2604, 0.2449, 0.7093], ["O", 0.0691, 0.3795, 0.5874], ["O", 0.0622, 0.2388, 0.6455], ["O", 0.7347, 0.2181, 0.7781], ["In", 0.1065, 0.256, 0.9053], ["O", 0.5602, 0.7254, 0.5273], ["Si", 0.7679, 0.2603, 0.7351], ["O", 0.2442, 0.8922, 0.7207], ["Si", 0.3346, 0.2672, 0.6034], ["Si", 0.5324, 0.3231, 0.8648], ["O", 0.7715, 0.7721, 0.7542]]}, "definitions": "The barrier for holes is the channel's valence edge less the insulator's, and that for electrons is the insulator's conduction edge less the channel's. By our own rule, the glass's valence edge passes over one filled level for every 20 anions, which in oxides usually puts it 0.2 to 0.7 eV under the highest, and with nitrogen can put it further. Its conduction edge passes over up to as many empty levels that are spread over fewer than ten atoms.", "notes_on_the_results": {"why_null": "Most of this design's stacks have no gap, so charge can cross their interfaces and pin the line-up. The mean barriers are left null, as are those of each stack with no gap."}, "run_times": ["r²SCAN and HSE06 on the channel's crystal in our DFT code (8 atoms): 64 s on 16 vCPUs (AMD EPYC).", "melt, quench and vibrations of the glass with PET-MAD, 6 runs (121 atoms): 1,505 to 3,036 s each on 4 vCPUs (AMD EPYC, Intel Xeon).", "r²SCAN relaxation of the glass in our DFT code, 6 runs (121 atoms): 483 to 802 s each on 16 vCPUs (AMD EPYC, Intel Xeon).", "levels of the glass in our DFT code, once with HSE06 and twice with dielectric-dependent PBE0, 6 runs (121 atoms): 249 to 633 s each on 16 vCPUs (AMD EPYC, Intel Xeon).", "melt and quench of the insulator on the channel with PET-MAD, 10 runs (276 atoms): 669 to 1,914 s each on 16 vCPUs (AMD EPYC, Intel Xeon).", "r²SCAN relaxation of the stack in our DFT code, 10 runs (276 atoms): 491 to 1,558 s each on 16 vCPUs (AMD EPYC, Intel Xeon)."]}